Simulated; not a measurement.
{"formula": "La3In", "space_group": "Pm-3m", "property": "relaxed structure and formation energy", "method": {"name": "r²SCAN", "program": "dft", "known_error": "On alloys and other crystals with few anions or none in our tests, it missed measured formation enthalpies by 0.05 eV per atom and volumes by 1.5% on average."}, "notes": ["A learned potential took the relaxation's first steps, and DFT finished it. No distortion of lower symmetry was looked for, except any that an order of spins or orbitals brings, so the crystal may be unstable against one.", "The hull is built from a list of measured and predicted phases of these elements, in the same method. Most of those were relaxed by a learned potential and then loosely by DFT, which in a few left the potential's cell as it was.", "The states at the Fermi level are averaged over about 0.1 eV.", "The formation energy is relative to double hcp La and tetragonal In.", "A real form can lie above another if it is made at high pressure or temperature. DFT can also misrank two forms, as r²SCAN puts rutile above anatase, and hcp Co above bcc."], "caution": "Some of these results are doubtful; see the notes after them.", "values": {"formation_energy_eV_per_atom": -0.386, "energy_above_hull_meV_per_atom": 6, "cohesive_energy_eV_per_atom": 3.93, "band_gap_eV": 0.0, "states_at_fermi_level_per_eV_per_atom": 1.19, "unenhanced_sommerfeld_coefficient_mJ_per_K2_per_mol_of_atoms": 2.81, "density_g_per_cm3": 6.73, "volume_Å3_per_atom": 32.79, "magnetic_order": "ferromagnetic", "kind_of_order_is_decided_in_this_method": false, "net_moment_μB_per_formula_unit": 0.93, "dimensions_of_bonding": 3, "is_polar": false, "nearest_neighbours_Å": {"La–In": 3.59, "La–La": 3.59}, "neighbours": {"La": "8 La at 3.59 Å and 4 In at 3.59 Å [cuboctahedron]", "In": "12 La at 3.59 Å [cuboctahedron]"}, "lowest_mixture_of_other_formulas": [{"formula": "La7In3", "space_group": "Immm", "share_of_atoms": 0.833, "formation_energy_eV_per_atom": -0.444, "structure_is_from": "Alexandria"}, {"formula": "La", "share_of_atoms": 0.167}], "energy_above_that_mixture_meV_per_atom": -16}, "measured": ["Measured at an unlisted temperature: a = 5.085 Å (McMasters and Gschneidner, Journal of the Less-Common Metals 38, 137, 1974; COD 1538828). The relaxed volume is 0.2% smaller.", "The measured electron–phonon coupling is 1.13, by McMillan's formula, from the critical temperature, on a single crystal (Tu et al., arXiv:2410.10443, 2024).", "The measured superconducting critical temperature is about 9.4 K, at the onset, by magnetic susceptibility, on a single crystal (Tu et al., arXiv:2410.10443, 2024).", "Measured: volume 32.88 Å³/atom (diffraction)."], "structure": {"cell": {"a": 5.081}, "sites": [["La", "3c", 0, 0.5, 0.5], ["In", "1a", 0, 0, 0]], "relaxed_in": "r²SCAN", "before_relaxation": {"source": "a measured one from the Crystallography Open Database", "space_group": "Pm-3m", "cell": {"a": 5.085}, "sites": [["La", "3c", 0, 0.5, 0.5], ["In", "1a", 0, 0, 0]]}}, "notes_on_the_results": {"notes": ["The crystal lies 6 meV per atom above another structure of this formula, one built by analogy with a form of Pr₃In, in space group P6_3/mmc. That structure has a formation energy of −0.392 eV per atom and 32.8 Å³ per atom, and is listed with 8 atoms in its primitive cell. On its own mesh of k-points, that structure's gap is zero in r²SCAN (a full calculation may find another magnetic order).", "The relaxed crystal is itself among the listed phases, one from the Materials Project, and the Materials Project or the COD lists a sample in its space group.", "The magnetic order is undecided, since the lowest states are too close to rank with confidence. DFT often gives a metal weak moments that the real one lacks, so this one's may not be real."]}, "run_times": {"relaxation_and_ground_state": ["r²SCAN single point, 16 runs: from 3 s (4 atoms, 500 k-points, light settings) to 2.1 min (8 atoms, 216 k-points, spin-polarised, light settings) on 4 vCPUs (AMD EPYC), summing to 8.1 min.", "r²SCAN single point, 4 runs (8 atoms, 1,024 k-points, spin-polarised): 58 to 98 s each on 16 vCPUs (AMD EPYC), summing to 5.2 min.", "r²SCAN relaxation (4 atoms, 250 k-points, 3 steps): 6 s on 4 vCPUs (AMD EPYC).", "r²SCAN relaxation, 6 runs (4 atoms): from 8 s (2,048 k-points, 3 steps) to 41 s (2,048 k-points, spin-polarised, 4 steps) on 16 vCPUs, summing to 2.2 min.", "r²SCAN single point with band energies (4 atoms, 2,048 k-points, bands at 78 k-points, spin-polarised): 39 s on 4 vCPUs (AMD EPYC).", "Together these used 2.6 vCPU-hours."]}}